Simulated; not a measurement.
{"formula": "Tl3AgZr2Se6", "space_group": "C2/m", "property": "relaxed structure and formation energy", "method": {"name": "r²SCAN+rVV10", "program": "our DFT code"}, "notes": ["A learned potential took the relaxation's first steps, and DFT finished it. No distortion of lower symmetry was looked for, except any that an order of spins or orbitals brings, so the crystal may be unstable against one.", "The values with spin–orbit coupling rest on a further run, with no atom moved. All the others leave it out. In our tests on six compounds, our DFT code and VASP differed by 0.01 eV per atom on average in the coupling's effect on the formation energy.", "The hull is built from a list of measured and predicted phases of these elements, in the same method. Most of those were relaxed by a learned potential and then loosely by DFT, which in a few left the potential's cell as it was.", "In our tests the cohesive energies of 22 transition metals missed by 0.4 eV per atom on average, and a compound carries its elements' errors in proportion.", "Without spin–orbit coupling, which lowers free atoms of Tl, Pb, Bi and Po, the cohesive energy is too high.", "A label such as Tl1 counts that element's sites, in the structure's order.", "The formation energy is relative to hcp Tl, fcc Ag, ω-Zr (lower in r²SCAN+rVV10 than its usual form) and trigonal Se.", "Our list of phases has no other structure of this formula, so none was compared.", "r²SCAN+rVV10 puts Cu's and Ag's filled d levels too high, so such a compound's gap is typically 0.6 to 1.1 eV too narrow, and can close."], "structure": {"cell": {"a": 6.869, "b": 11.896, "c": 7.961, "beta": 106.21}, "sites": [["Tl", "2a", 0, 0, 0], ["Tl", "4g", 0, 0.3424, 0], ["Ag", "2d", 0, 0.5, 0.5], ["Zr", "4h", 0, 0.1675, 0.5], ["Se", "4i", 0.2141, 0, 0.6941], ["Se", "8j", 0.2464, 0.3217, 0.7063]], "relaxed_in": "r²SCAN+rVV10", "before_relaxation": {"source": "a calculated one from the Alexandria database", "space_group": "C2/m", "cell": {"a": 6.956, "b": 12.058, "c": 8.039, "beta": 106.24}, "sites": [["Tl", "2a", 0, 0, 0], ["Tl", "4g", 0, 0.342, 0], ["Ag", "2d", 0, 0.5, 0.5], ["Zr", "4h", 0, 0.1678, 0.5], ["Se", "4i", 0.213, 0, 0.6929], ["Se", "8j", 0.2466, 0.3211, 0.7054]]}}, "values": {"formation_energy_eV_per_atom": -0.985, "energy_above_hull_meV_per_atom": 24, "cohesive_energy_eV_per_atom": 4.18, "band_gap_eV": 0.8, "gap_is_direct": false, "least_direct_gap_eV": 1.05, "density_g_per_cm3": 7.32, "volume_Å3_per_atom": 26.03, "magnetic_order": "none", "formation_energy_with_spin_orbit_eV_per_atom": -0.95, "band_gap_with_spin_orbit_eV": 0.74, "least_direct_gap_with_spin_orbit_eV": 0.96, "dimensions_of_bonding": 3, "is_polar": false, "nearest_neighbours_Å": {"Zr–Se": 2.69, "Ag–Se": 2.82, "Tl–Se": 3.17}, "neighbours": {"Tl1": "6 Se (2 at 3.18 and 4 at 3.28 Å) [TlSe₆ octahedron, angles 74 to 106°]", "Tl2": "6 Se (2 at 3.17 and 4 at 3.26 Å) and 1 Tl at 3.75 Å", "Ag": "6 Se (2 at 2.82 and 4 at 2.92 Å) [AgSe₆ octahedron, angles 86 to 94°]", "Zr": "6 Se (2 at 2.69, 2 at 2.71 and 2 at 2.72 Å) [ZrSe₆ octahedron, angles 85 to 95°]", "Se1": "2 Zr at 2.69 Å, 1 Ag at 2.82 Å and 3 Tl (1 at 3.18 and 2 at 3.26 Å)", "Se2": "2 Zr at 2.71 and 2.72 Å, 1 Ag at 2.92 Å and 3 Tl (1 at 3.17, 1 at 3.26 and 1 at 3.28 Å)"}, "shortest_distances_of_other_pairs_Å": {"Ag–Zr": 3.96, "Zr–Zr": 3.96}, "lowest_mixture_of_other_formulas": [{"formula": "Tl2ZrSe3", "space_group": "P2_1/m", "share_of_atoms": 0.5, "formation_energy_eV_per_atom": -1.051, "structure_is_by_analogy": true}, {"formula": "TlAgZrSe3", "space_group": "Pnma", "share_of_atoms": 0.5, "formation_energy_eV_per_atom": -0.967, "structure_is_from": "OQMD"}], "energy_above_that_mixture_meV_per_atom": 24}, "notes_on_the_results": {"notes": ["Through its 6 Se, each Tl shares edges with 6 Tl, 2 Ag and 4 Zr, and corners with 2 Ag and 4 Zr. Through its 6 Se, Ag shares edges with 6 Tl and 6 Zr, and corners with 6 Tl. Through its 6 Se, Zr shares edges with 6 Tl, 3 Ag and 3 Zr, and corners with 6 Tl.", "No moments survive from a start with parallel spins.", "The band gap is indirect, from the zone-boundary point k = (0, 0, 0.5) to a point near k = (0.56, 0.44, −0.29). The least direct gap lies at the zone-boundary point k = (0, 0, 0.5). Here k is in the reciprocal axes of the conventional cell."], "on_the_method": {"known_error": "On compounds with a large volume per atom in our tests, it missed measured formation enthalpies by 0.06 eV per atom and volumes by 1.7% on average. Its competing phases and elements may have used any of our builds. Put on one zero, their energies agreed within 0.13 meV per atom in nine of ten, but about one magnetic run in fifty ended in another state."}}, "run_times": {"relaxation_and_ground_state": ["The learned potential PET-MAD, first guess at the structure, which DFT may not use (12 atoms): 15 s on 4 vCPUs (AMD EPYC).", "Our DFT code, r²SCAN+rVV10 single point, 2 runs (12 atoms): 11 s (3×3×3 k-mesh) and 39 s (30 k-points, spin-polarised) on 4 vCPUs (Intel Xeon).", "Our DFT code, r²SCAN+rVV10 single point (12 atoms, 192 k-points): 19 s on 16 vCPUs (Intel Xeon).", "Our DFT code, r²SCAN+rVV10 relaxation, 2 runs (12 atoms): 16 s (160 k-points, 2 steps) and 35 s (80 k-points, 6 steps) on 16 vCPUs (Intel Xeon).", "Our DFT code, r²SCAN+rVV10 single point with band energies, 2 runs (12 atoms, 30 k-points): 10 s (bands at 67 k-points) and 19 s (bands at 76 k-points) on 16 vCPUs (Intel Xeon).", "Our DFT code, r²SCAN+rVV10 single point with band energies (12 atoms, 30 k-points, bands at 10 k-points): 16 s on 4 vCPUs (Intel Xeon).", "Our DFT code, r²SCAN+rVV10+SOC single point with band energies (12 atoms, 3×3×3 k-mesh, bands at 11 k-points): 15 s on 16 vCPUs (Intel Xeon).", "Together these used 36 vCPU-minutes."]}}